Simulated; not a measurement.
{"formula": "BaRuO4F", "space_group": "P-1", "property": "infrared spectrum", "method": {"name": "r²SCAN, from the harmonic vibrations at Γ and the Born charges, with those charges from Berry phases, and with the electronic permittivity in HSE06", "program": "dft", "known_error": "In our tests of r²SCAN on 200 measured infrared and Raman lines of 41 crystals, half of the frequencies were within 1.6% and nine in ten within 7%, soft ones worst, but no intensity was compared with a measurement; none of those tests was on a magnet."}, "notes": ["In our tests HSE06's electronic permittivity was 5% below the measured one in MnO, and 7 to 25% below PBEsol+U's in four oxides.", "By symmetry, the optical modes are 21Ag, seen in Raman spectra alone; and 18Au, seen in infrared spectra alone.", "Only a few kinds of bond are examined in naming a mode's motion, so it may also stretch others.", "The lines are at their harmonic, transverse frequencies. Stability away from Γ wasn't calculated. Intensities are areas, averaged over directions and for a mole of the formula as it's written. A relative one has the largest as 100, and is null where symmetry forbids the line. Only the main shares of the kinetic energy are given.", "The remaining notes are on the crystal's structure and ground state.", "r²SCAN can choose the wrong magnetic order, or give one to a crystal that really has none."], "caution": "Some of these results are doubtful; see the notes after them.", "values": {"infrared_active_lines": 18, "strongest_line_cm-1": 835, "its_intensity_km_per_mol": 598, "total_intensity_km_per_mol": 2388, "highest_polar_longitudinal_frequency_cm-1": 950, "lines": [{"frequency_cm-1": 38, "symmetry": "Ag", "relative_intensity": null, "raman_active": true, "kinetic_energy": "Ba 46%, Ru 32%, O 17%"}, {"frequency_cm-1": 51, "symmetry": "Au", "relative_intensity": 6, "raman_active": false, "kinetic_energy": "Ba 44%, Ru 26%, O 23%"}, {"frequency_cm-1": 59, "symmetry": "Ag", "relative_intensity": null, "raman_active": true, "kinetic_energy": "Ba 43%, Ru 29%, O 26%"}, {"frequency_cm-1": 70, "symmetry": "Ag", "relative_intensity": null, "raman_active": true, "kinetic_energy": "Ru 61%, O 32%", "motion": "shifts RuO₄ groups"}, {"frequency_cm-1": 73, "symmetry": "Au", "relative_intensity": 4, "raman_active": false, "kinetic_energy": "Ba 44%, Ru 28%, O 23%"}, {"frequency_cm-1": 86, "symmetry": "Au", "relative_intensity": 13, "raman_active": false, "kinetic_energy": "Ba 49%, O 25%, Ru 21%"}, {"frequency_cm-1": 87, "symmetry": "Ag", "relative_intensity": null, "raman_active": true, "kinetic_energy": "Ba 74%"}, {"frequency_cm-1": 90, "symmetry": "Ag", "relative_intensity": null, "raman_active": true, "kinetic_energy": "Ru 47%, O 29%, Ba 22%", "motion": "shifts RuO₄ groups"}, {"frequency_cm-1": 105, "symmetry": "Au", "relative_intensity": 1, "raman_active": false, "kinetic_energy": "O 96%", "motion": "turns RuO₄ groups"}, {"frequency_cm-1": 108, "symmetry": "Au", "relative_intensity": 0, "raman_active": false, "kinetic_energy": "O 77%, F 15%", "motion": "turns RuO₄ groups"}, {"frequency_cm-1": 119, "symmetry": "Ag", "relative_intensity": null, "raman_active": true, "kinetic_energy": "O 59%, F 32%", "motion": "turns RuO₄ groups"}, {"frequency_cm-1": 125, "symmetry": "Ag", "relative_intensity": null, "raman_active": true, "kinetic_energy": "Ba 82%"}, {"frequency_cm-1": 141, "symmetry": "Au", "relative_intensity": 0, "raman_active": false, "kinetic_energy": "O 92%", "motion": "turns RuO₄ groups"}, {"frequency_cm-1": 152, "symmetry": "Ag", "relative_intensity": null, "raman_active": true, "kinetic_energy": "O 81%", "motion": "turns RuO₄ groups"}, {"frequency_cm-1": 157, "symmetry": "Ag", "relative_intensity": null, "raman_active": true, "kinetic_energy": "O 75%, F 16%", "motion": "turns RuO₄ groups"}, {"frequency_cm-1": 181, "symmetry": "Au", "relative_intensity": 11, "raman_active": false, "kinetic_energy": "F 70%, O 20%"}, {"frequency_cm-1": 184, "symmetry": "Ag", "relative_intensity": null, "raman_active": true, "kinetic_energy": "O 54%, F 32%"}, {"frequency_cm-1": 223, "symmetry": "Au", "relative_intensity": 44, "raman_active": false, "kinetic_energy": "O 57%, F 23%, Ru 16%", "motion": "bends RuO₄ groups"}, {"frequency_cm-1": 237, "symmetry": "Ag", "relative_intensity": null, "raman_active": true, "kinetic_energy": "F 84%"}, {"frequency_cm-1": 250, "symmetry": "Au", "relative_intensity": 6, "raman_active": false, "kinetic_energy": "F 49%, O 37%"}, {"frequency_cm-1": 252, "symmetry": "Ag", "relative_intensity": null, "raman_active": true, "kinetic_energy": "O 80%", "motion": "bends RuO₄ groups"}, {"frequency_cm-1": 278, "symmetry": "Au", "relative_intensity": 33, "raman_active": false, "kinetic_energy": "F 79%"}, {"frequency_cm-1": 298, "symmetry": "Au", "relative_intensity": 3, "raman_active": false, "kinetic_energy": "O 79%, F 18%", "motion": "bends RuO₄ groups"}, {"frequency_cm-1": 305, "symmetry": "Ag", "relative_intensity": null, "raman_active": true, "kinetic_energy": "O 79%, F 16%", "motion": "bends RuO₄ groups"}, {"frequency_cm-1": 309, "symmetry": "Au", "relative_intensity": 2, "raman_active": false, "kinetic_energy": "O 81%", "motion": "bends RuO₄ groups"}, {"frequency_cm-1": 310, "symmetry": "Ag", "relative_intensity": null, "raman_active": true, "kinetic_energy": "F 68%, O 26%"}, {"frequency_cm-1": 328, "symmetry": "Au", "relative_intensity": 1, "raman_active": false, "kinetic_energy": "O 96%", "motion": "bends RuO₄ groups"}, {"frequency_cm-1": 329, "symmetry": "Ag", "relative_intensity": null, "raman_active": true, "kinetic_energy": "O 92%", "motion": "bends RuO₄ groups"}, {"frequency_cm-1": 334, "symmetry": "Au", "relative_intensity": 4, "raman_active": false, "kinetic_energy": "O 78%, Ru 16%", "motion": "bends RuO₄ groups"}, {"frequency_cm-1": 341, "symmetry": "Ag", "relative_intensity": null, "raman_active": true, "kinetic_energy": "O 81%, Ru 15%", "motion": "bends RuO₄ groups"}, {"frequency_cm-1": 341, "symmetry": "Ag", "relative_intensity": null, "raman_active": true, "kinetic_energy": "O 88%", "motion": "bends RuO₄ groups"}, {"frequency_cm-1": 811, "symmetry": "Au", "relative_intensity": 89, "raman_active": false, "kinetic_energy": "O 88%", "motion": "stretches Ru–O antisymmetrically"}, {"frequency_cm-1": 835, "symmetry": "Au", "relative_intensity": 100, "raman_active": false, "kinetic_energy": "O 81%, Ru 19%", "motion": "stretches Ru–O antisymmetrically"}, {"frequency_cm-1": 842, "symmetry": "Ag", "relative_intensity": null, "raman_active": true, "kinetic_energy": "O 87%", "motion": "stretches Ru–O antisymmetrically"}, {"frequency_cm-1": 853, "symmetry": "Ag", "relative_intensity": null, "raman_active": true, "kinetic_energy": "O 81%, Ru 19%", "motion": "stretches Ru–O antisymmetrically"}, {"frequency_cm-1": 900, "symmetry": "Ag", "relative_intensity": null, "raman_active": true, "kinetic_energy": "O 85%, Ru 15%", "motion": "stretches Ru–O antisymmetrically"}, {"frequency_cm-1": 902, "symmetry": "Au", "relative_intensity": 23, "raman_active": false, "kinetic_energy": "O 93%", "motion": "stretches Ru–O"}, {"frequency_cm-1": 916, "symmetry": "Ag", "relative_intensity": null, "raman_active": true, "kinetic_energy": "O 93%", "motion": "stretches Ru–O"}, {"frequency_cm-1": 918, "symmetry": "Au", "relative_intensity": 56, "raman_active": false, "kinetic_energy": "O 85%", "motion": "stretches Ru–O"}]}, "structure": {"cell": {"a": 4.775, "b": 7.146, "c": 7.77, "alpha": 67.47, "beta": 72.45, "gamma": 89.09}, "sites": [["Ba", "2i", 0.139, 0.3549, 0.2461], ["Ru", "2i", 0.3763, 0.1466, 0.7379], ["O", "2i", 0.1098, 0.944, 0.8408], ["O", "2i", 0.2248, 0.3514, 0.6], ["O", "2i", 0.3171, 0.9177, 0.4096], ["O", "2i", 0.4975, 0.7783, 0.1119], ["F", "2i", 0.3026, 0.5779, 0.8749]], "relaxed_in": "r²SCAN", "starting_structure": "a calculated one from the Alexandria database"}, "ground_state": {"method": "r²SCAN", "program": "dft", "energy_above_hull_meV_per_atom": 71, "magnetic_order": "antiferromagnetic", "kind_of_order_is_decided_in_this_method": false}, "notes_on_the_results": {"notes": ["The second strongest line, at 811 cm⁻¹, is 89% as strong as the strongest, so a small error could make them change places.", "The Born charges, as means over directions and each element's atoms, are 2.98 for Ba, 3.20 for Ru, −1.18 for O and −1.47 for F. A line's dipole needn't follow from the mean Born charges, since their principal values run from −2.62 to −0.36 for O and from −1.76 to −1.16 for F.", "The remaining notes are on the crystal's structure and ground state.", "The crystal's relaxation began in space group C2/m with 14 atoms in the primitive cell, and didn't keep that symmetry.", "The magnetic order is undecided, since the lowest states are too close to rank with confidence.", "The pattern of the opposed spins is in doubt, since the order that was lowest in rougher runs seems to lack a change of structure by which the ground state gained. The gap depends on the order: in r²SCAN and on the same k-points, another state, with a net moment of 1.0 μB per formula unit, has a gap that is 0.06 eV narrower.", "Without a U, the gap in r²SCAN of a compound with moments on an open d shell can be several times too narrow.", "The ground state leaves out spin–orbit coupling, which is strong on Ru, and can change or remove the moments, and with them the order and any gap."]}, "run_times": {"this_property": ["r²SCAN finite-difference Γ-point phonons with their ground state, 2 runs (14 atoms, spin-polarised): 43 min (200 k-points) and 3.1 h (728 k-points) on 16 vCPUs (Intel Xeon).", "r²SCAN single point with Berry-phase polarisation, 43 runs (14 atoms, 240 k-points, spin-polarised): 37 to 82 s each on 16 vCPUs (Intel Xeon), summing to 37 min.", "HSE06 single point (14 atoms, 45 k-points, spin-polarised): 2.1 min on 16 vCPUs (Intel Xeon).", "HSE06 DFPT permittivity and Born charges with their ground state (14 atoms, 45 k-points, further k-points of its own for the field's response, spin-polarised): 11 min on 32 vCPUs (Intel Xeon).", "Together these used 78 vCPU-hours."]}}